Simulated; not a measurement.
{"material": "amorphous Ti₀.₉Ca₀.₁O₁.₉ on GaN", "family": "amorphous insulators on GaN and silicon carbide", "design": {"channel": "GaN", "host": "Ti", "guest": "Ca", "share": 0.1, "nitrogen": 0}, "what": "one periodic stack of amorphous Ti₀.₉Ca₀.₁O₁.₉ and GaN(0001), with two interfaces", "formula": "Ca4Ga120Ti34H18N120O81", "method": "Quenched from the melt with the learned potential PET-MAD, and partly relaxed in r²SCAN with the channel's inner planes held. The barriers use this stack's line-up, HSE06 edges for the channel, and dielectric-dependent PBE0 edges for the vibrating glass. The channel is two mirrored halves, whose backs are capped with hydrogen and face each other across a gap.", "check_against_measurements": {"summary": "Barriers for holes were compared with 18 photoemission values from three groups, mostly of simple oxides on GaN. A change of insulator within one group's values was 0.63 eV off, against 1.03 eV for predicting no change, but among the metal oxides alone it was hardly better than predicting no change. Barriers for electrons failed the same check (1.6 eV off, no better than no change), and oxynitrides, the interface's own dipole and the other properties are unchecked.", "properties": {"barrier for holes": {"bar": "missed, with an error in a change of 0.63 eV, where 0.5 was allowed and predicting no change gives 1.03", "least_change_taken_as_resolved": "0.65 eV"}}, "failed": {"barrier for electrons": "an error in a change of 1.63 eV, against a bar of 0.50 and 1.60 for predicting no change"}}, "known_limit": "Against 12 measured cases on GaN and SiC, ten of this method's conduction edges were within about 0.8 eV, as often high as low. MgO's was about 3 eV too low, and that of an oxide of Al and Ti 1.5 eV too high. So a change in the barrier for electrons between insulators was no better than predicting none.", "caveats": ["By our own rule, a cell is partly crystallised if its cations' strongest Bragg peak is over half a perfect crystal's. Glassy ones have 0.15 to 0.4 of it, and some lie between.", "The hybrid's gaps of these glasses can miss those of real films by about 2 eV either way. Silica's is 9.9 eV against a measured 8.9 (Afanas'ev and Stesmans, 2000), and MgO's barriers on GaN are 2.3 eV for holes and 0.1 for electrons, against a measured 1.2 and 2.8 (Supardan and colleagues, 2019)."], "against_photoemission": "This very pair wasn't compared. In the check's TiO₂ on GaN, the insulator's conduction edge over the channel's valence edge is 0.53 eV above one group's measured value, and the barrier for holes is 0.34 eV above one group's measured value. This design may miss by another amount.", "quench_ps": 13.8, "partly_crystallised": false, "strongest_bragg_peak_of_the_cations": 0.246, "barriers_ev": {"electrons": 0.311, "holes": 1.1}, "r2scan_gap_at_one_k_point_ev": 2.27, "largest_force_left_ev_angstrom": 0.124, "structure_from_learned_potential": {"lattice_angstrom": [[9.567, 5.524, 0.0], [-9.567, 5.524, 0.0], [0.0, 0.0, 45.66]], "sites_fractional": [["Ga", 0.0009, 0.5041, 0.6149], ["Ga", 0.1679, 0.8325, 0.6156], ["Ga", 0.9942, 0.9994, 0.6128], ["Ga", 0.1624, 0.3321, 0.6113], ["Ga", 0.3309, 0.6661, 0.6124], ["Ga", 0.3252, 0.1642, 0.6148], ["Ga", 0.4946, 0.4997, 0.6171], ["Ga", 0.6643, 0.8324, 0.6146], ["Ga", 0.5005, 0.0084, 0.6161], ["Ga", 0.6688, 0.3362, 0.6143], ["Ga", 0.8319, 0.6642, 0.6164], ["Ga", 0.8287, 0.166, 0.6122], ["N", 0.165, 0.6673, 0.5995], ["N", 0.331, 0.001, 0.6008], ["N", 0.1619, 0.1653, 0.5989], ["N", 0.3318, 0.4991, 0.5993], ["N", 0.4986, 0.8376, 0.6018], ["N", 0.4968, 0.3329, 0.6028], ["N", 0.6639, 0.6637, 0.6021], ["N", 0.8284, 0.9988, 0.599], ["N", 0.6648, 0.1695, 0.5993], ["N", 0.8341, 0.5019, 0.5999], ["N", 0.999, 0.8325, 0.6021], ["N", 0.9959, 0.3349, 0.6004], ["Ga", 0.166, 0.6668, 0.5574], ["Ga", 0.3331, 0.9999, 0.5582], ["Ga", 0.1665, 0.1662, 0.5569], ["Ga", 0.3339, 0.5002, 0.5572], ["Ga", 0.5005, 0.8351, 0.5582], ["Ga", 0.4997, 0.3337, 0.5587], ["Ga", 0.6662, 0.6658, 0.5586], ["Ga", 0.8328, 0.9998, 0.557], ["Ga", 0.6658, 0.167, 0.5573], ["Ga", 0.8337, 0.5005, 0.5578], ["Ga", 0.9999, 0.8325, 0.5584], ["Ga", 0.9991, 0.3341, 0.5574], ["N", 0.0, 0.5, 0.5436], ["N", 0.1667, 0.8333, 0.5436], ["N", 0.0, 0.0, 0.5436], ["N", 0.1667, 0.3333, 0.5436], ["N", 0.3333, 0.6667, 0.5436], ["N", 0.3333, 0.1667, 0.5436], ["N", 0.5, 0.5, 0.5436], ["N", 0.6667, 0.8333, 0.5436], ["N", 0.5, 0.0, 0.5436], ["N", 0.6667, 0.3333, 0.5436], ["N", 0.8333, 0.6667, 0.5436], ["N", 0.8333, 0.1667, 0.5436], ["Ga", 0.0, 0.5, 0.5007], ["Ga", 0.1667, 0.8333, 0.5007], ["Ga", 0.0, 0.0, 0.5007], ["Ga", 0.1667, 0.3333, 0.5007], ["Ga", 0.3333, 0.6667, 0.5007], ["Ga", 0.3333, 0.1667, 0.5007], ["Ga", 0.5, 0.5, 0.5007], ["Ga", 0.6667, 0.8333, 0.5007], ["Ga", 0.5, 0.0, 0.5007], ["Ga", 0.6667, 0.3333, 0.5007], ["Ga", 0.8333, 0.6667, 0.5007], ["Ga", 0.8333, 0.1667, 0.5007], ["N", 0.1667, 0.6667, 0.4867], ["N", 0.3333, 1.0, 0.4867], ["N", 0.1667, 0.1667, 0.4867], ["N", 0.3333, 0.5, 0.4867], ["N", 0.5, 0.8333, 0.4867], ["N", 0.5, 0.3333, 0.4867], ["N", 0.6667, 0.6667, 0.4867], ["N", 0.8333, 1.0, 0.4867], ["N", 0.6667, 0.1667, 0.4867], ["N", 0.8333, 0.5, 0.4867], ["N", 0.0, 0.8333, 0.4867], ["N", 1.0, 0.3333, 0.4867], ["Ga", 0.1667, 0.6667, 0.4438], ["Ga", 0.3333, 1.0, 0.4438], ["Ga", 0.1667, 0.1667, 0.4438], ["Ga", 0.3333, 0.5, 0.4438], ["Ga", 0.5, 0.8333, 0.4438], ["Ga", 0.5, 0.3333, 0.4438], ["Ga", 0.6667, 0.6667, 0.4438], ["Ga", 0.8333, 1.0, 0.4438], ["Ga", 0.6667, 0.1667, 0.4438], ["Ga", 0.8333, 0.5, 0.4438], ["Ga", 0.0, 0.8333, 0.4438], ["Ga", 1.0, 0.3333, 0.4438], ["N", 0.0, 0.5, 0.4298], ["N", 0.1667, 0.8333, 0.4298], ["N", 0.0, 0.0, 0.4298], ["N", 0.1667, 0.3333, 0.4298], ["N", 0.3333, 0.6667, 0.4298], ["N", 0.3333, 0.1667, 0.4298], ["N", 0.5, 0.5, 0.4298], ["N", 0.6667, 0.8333, 0.4298], ["N", 0.5, 0.0, 0.4298], ["N", 0.6667, 0.3333, 0.4298], ["N", 0.8333, 0.6667, 0.4298], ["N", 0.8333, 0.1667, 0.4298], ["Ga", 0.0, 0.5, 0.387], ["Ga", 0.1667, 0.8333, 0.387], ["Ga", 0.0, 0.0, 0.387], ["Ga", 0.1667, 0.3333, 0.387], ["Ga", 0.3333, 0.6667, 0.387], ["Ga", 0.3333, 0.1667, 0.387], ["Ga", 0.5, 0.5, 0.387], ["Ga", 0.6667, 0.8333, 0.387], ["Ga", 0.5, 0.0, 0.387], ["Ga", 0.6667, 0.3333, 0.387], ["Ga", 0.8333, 0.6667, 0.387], ["Ga", 0.8333, 0.1667, 0.387], ["N", 0.1667, 0.6667, 0.3729], ["N", 0.3333, 1.0, 0.3729], ["N", 0.1667, 0.1667, 0.3729], ["N", 0.3333, 0.5, 0.3729], ["N", 0.5, 0.8333, 0.3729], ["N", 0.5, 0.3333, 0.3729], ["N", 0.6667, 0.6667, 0.3729], ["N", 0.8333, 1.0, 0.3729], ["N", 0.6667, 0.1667, 0.3729], ["N", 0.8333, 0.5, 0.3729], ["N", 0.0, 0.8333, 0.3729], ["N", 1.0, 0.3333, 0.3729], ["H", 0.3333, 1.0, 0.3506], ["H", 0.1667, 0.1667, 0.3506], ["H", 0.3333, 0.5, 0.3506], ["H", 0.5, 0.8333, 0.3506], ["H", 0.6667, 0.6667, 0.3506], ["H", 0.6667, 0.1667, 0.3506], ["H", 0.8333, 0.5, 0.3506], ["H", 0.0, 0.8333, 0.3506], ["H", 1.0, 0.3333, 0.3506], ["Ga", 0.0011, 0.5016, 0.0003], ["Ga", 0.1681, 0.8343, 0.0], ["Ga", 0.9936, 0.9928, 0.9987], ["Ga", 0.1687, 0.3315, 0.0018], ["Ga", 0.333, 0.6672, 0.0009], ["Ga", 0.3341, 0.1651, 0.0016], ["Ga", 0.5014, 0.5011, 0.001], ["Ga", 0.6643, 0.8325, 0.9998], ["Ga", 0.5018, 0.0005, 0.0012], ["Ga", 0.6672, 0.3357, 0.9999], ["Ga", 0.8314, 0.666, 0.9985], ["Ga", 0.8405, 0.1676, 0.9986], ["N", 0.1675, 0.6686, 0.0141], ["N", 0.3348, 0.0001, 0.0149], ["N", 0.1625, 0.1593, 0.0138], ["N", 0.334, 0.5008, 0.0144], ["N", 0.4999, 0.8336, 0.015], ["N", 0.4995, 0.3328, 0.0149], ["N", 0.6666, 0.6676, 0.0141], ["N", 0.8311, 0.9986, 0.014], ["N", 0.6722, 0.1693, 0.0125], ["N", 0.8344, 0.502, 0.0139], ["N", 0.9991, 0.8298, 0.0134], ["N", 0.0029, 0.3354, 0.0142], ["Ga", 0.1669, 0.6672, 0.0568], ["Ga", 0.3334, 0.9998, 0.0572], ["Ga", 0.1656, 0.1647, 0.0568], ["Ga", 0.3338, 0.5005, 0.057], ["Ga", 0.5005, 0.8334, 0.0571], ["Ga", 0.5004, 0.3335, 0.0572], ["Ga", 0.6673, 0.6672, 0.0567], ["Ga", 0.8331, 0.9998, 0.0565], ["Ga", 0.6681, 0.1674, 0.0561], ["Ga", 0.8339, 0.5008, 0.0565], ["Ga", 0.9995, 0.8326, 0.0563], ["Ga", 1.0, 0.3334, 0.0568], ["N", 0.0, 0.5, 0.0709], ["N", 0.1667, 0.8333, 0.0709], ["N", 0.0, 0.0, 0.0709], ["N", 0.1667, 0.3333, 0.0709], ["N", 0.3333, 0.6667, 0.0709], ["N", 0.3333, 0.1667, 0.0709], ["N", 0.5, 0.5, 0.0709], ["N", 0.6667, 0.8333, 0.0709], ["N", 0.5, 0.0, 0.0709], ["N", 0.6667, 0.3333, 0.0709], ["N", 0.8333, 0.6667, 0.0709], ["N", 0.8333, 0.1667, 0.0709], ["Ga", 0.0, 0.5, 0.1138], ["Ga", 0.1667, 0.8333, 0.1138], ["Ga", 0.0, 0.0, 0.1138], ["Ga", 0.1667, 0.3333, 0.1138], ["Ga", 0.3333, 0.6667, 0.1138], ["Ga", 0.3333, 0.1667, 0.1138], ["Ga", 0.5, 0.5, 0.1138], ["Ga", 0.6667, 0.8333, 0.1138], ["Ga", 0.5, 0.0, 0.1138], ["Ga", 0.6667, 0.3333, 0.1138], ["Ga", 0.8333, 0.6667, 0.1138], ["Ga", 0.8333, 0.1667, 0.1138], ["N", 0.1667, 0.6667, 0.1278], ["N", 0.3333, 1.0, 0.1278], ["N", 0.1667, 0.1667, 0.1278], ["N", 0.3333, 0.5, 0.1278], ["N", 0.5, 0.8333, 0.1278], ["N", 0.5, 0.3333, 0.1278], ["N", 0.6667, 0.6667, 0.1278], ["N", 0.8333, 1.0, 0.1278], ["N", 0.6667, 0.1667, 0.1278], ["N", 0.8333, 0.5, 0.1278], ["N", 0.0, 0.8333, 0.1278], ["N", 1.0, 0.3333, 0.1278], ["Ga", 0.1667, 0.6667, 0.1706], ["Ga", 0.3333, 1.0, 0.1706], ["Ga", 0.1667, 0.1667, 0.1706], ["Ga", 0.3333, 0.5, 0.1706], ["Ga", 0.5, 0.8333, 0.1706], ["Ga", 0.5, 0.3333, 0.1706], ["Ga", 0.6667, 0.6667, 0.1706], ["Ga", 0.8333, 1.0, 0.1706], ["Ga", 0.6667, 0.1667, 0.1706], ["Ga", 0.8333, 0.5, 0.1706], ["Ga", 0.0, 0.8333, 0.1706], ["Ga", 1.0, 0.3333, 0.1706], ["N", 0.0, 0.5, 0.1847], ["N", 0.1667, 0.8333, 0.1847], ["N", 0.0, 0.0, 0.1847], ["N", 0.1667, 0.3333, 0.1847], ["N", 0.3333, 0.6667, 0.1847], ["N", 0.3333, 0.1667, 0.1847], ["N", 0.5, 0.5, 0.1847], ["N", 0.6667, 0.8333, 0.1847], ["N", 0.5, 0.0, 0.1847], ["N", 0.6667, 0.3333, 0.1847], ["N", 0.8333, 0.6667, 0.1847], ["N", 0.8333, 0.1667, 0.1847], ["Ga", 0.0, 0.5, 0.2275], ["Ga", 0.1667, 0.8333, 0.2275], ["Ga", 0.0, 0.0, 0.2275], ["Ga", 0.1667, 0.3333, 0.2275], ["Ga", 0.3333, 0.6667, 0.2275], ["Ga", 0.3333, 0.1667, 0.2275], ["Ga", 0.5, 0.5, 0.2275], ["Ga", 0.6667, 0.8333, 0.2275], ["Ga", 0.5, 0.0, 0.2275], ["Ga", 0.6667, 0.3333, 0.2275], ["Ga", 0.8333, 0.6667, 0.2275], ["Ga", 0.8333, 0.1667, 0.2275], ["N", 0.1667, 0.6667, 0.2415], ["N", 0.3333, 1.0, 0.2415], ["N", 0.1667, 0.1667, 0.2415], ["N", 0.3333, 0.5, 0.2415], ["N", 0.5, 0.8333, 0.2415], ["N", 0.5, 0.3333, 0.2415], ["N", 0.6667, 0.6667, 0.2415], ["N", 0.8333, 1.0, 0.2415], ["N", 0.6667, 0.1667, 0.2415], ["N", 0.8333, 0.5, 0.2415], ["N", 0.0, 0.8333, 0.2415], ["N", 1.0, 0.3333, 0.2415], ["H", 0.3333, 1.0, 0.2639], ["H", 0.1667, 0.1667, 0.2639], ["H", 0.3333, 0.5, 0.2639], ["H", 0.5, 0.8333, 0.2639], ["H", 0.6667, 0.6667, 0.2639], ["H", 0.6667, 0.1667, 0.2639], ["H", 0.8333, 0.5, 0.2639], ["H", 0.0, 0.8333, 0.2639], ["H", 1.0, 0.3333, 0.2639], ["O", 0.1028, 0.1837, 0.7546], ["O", 0.7735, 0.7907, 0.8551], ["O", 0.7995, 0.6635, 0.9582], ["O", 0.4868, 0.5462, 0.8682], ["O", 0.1211, 0.5809, 0.8137], ["O", 0.9617, 0.8486, 0.9004], ["O", 0.6521, 0.3182, 0.7636], ["O", 0.1917, 0.8699, 0.9598], ["O", 0.4764, 0.2876, 0.8525], ["Ti", 0.4009, 0.3684, 0.8783], ["Ti", 0.8238, 0.8326, 0.9333], ["O", 0.4424, 0.3721, 0.7379], ["O", 0.1304, 0.6205, 0.9001], ["O", 0.1951, 0.3168, 0.9619], ["O", 0.7212, 0.2973, 0.8197], ["Ca", 0.7817, 0.1151, 0.8946], ["O", 0.2076, 0.965, 0.8003], ["Ti", 0.4503, 0.8806, 0.8767], ["Ti", 0.7955, 0.0032, 0.6738], ["O", 0.1532, 0.3208, 0.6523], ["O", 0.858, 0.2562, 0.7666], ["O", 0.3976, 0.9148, 0.913], ["Ca", 0.3324, 0.0182, 0.6849], ["Ti", 0.6768, 0.1854, 0.7832], ["Ti", 0.8312, 0.6844, 0.7402], ["O", 0.6731, 0.3689, 0.9606], ["O", 0.7459, 0.0694, 0.804], ["O", 0.2114, 0.536, 0.7004], ["O", 0.4754, 0.7508, 0.902], ["Ti", 0.9832, 0.5017, 0.9226], ["O", 0.3001, 0.7791, 0.855], ["Ti", 0.9311, 0.7686, 0.8615], ["O", 0.5192, 0.0703, 0.6542], ["O", 0.8452, 0.8195, 0.7133], ["Ti", 0.0211, 0.901, 0.8009], ["O", 0.2373, 0.311, 0.7016], ["O", 0.2649, 0.138, 0.6539], ["O", 0.1139, 0.4302, 0.8585], ["Ti", 0.3447, 0.9915, 0.7756], ["O", 0.8975, 0.1774, 0.9599], ["O", 0.0736, 0.9349, 0.8515], ["O", 0.1209, 0.5021, 0.7565], ["Ti", 0.9611, 0.9858, 0.7307], ["O", 0.6855, 0.8474, 0.6546], ["O", 0.6084, 0.8835, 0.8568], ["Ti", 0.5963, 0.3598, 0.73], ["O", 0.4875, 0.9877, 0.9607], ["O", 0.0176, 0.5162, 0.9605], ["O", 0.3728, 0.5592, 0.7895], ["Ti", 0.3284, 0.9994, 0.9397], ["O", 0.4531, 0.4945, 0.6566], ["Ca", 0.8884, 0.5255, 0.8078], ["O", 0.2548, 0.8115, 0.7592], ["O", 0.4869, 0.088, 0.8059], ["Ti", 0.1077, 0.6558, 0.7443], ["O", 0.7441, 0.9034, 0.908], ["Ti", 0.1285, 0.1497, 0.6748], ["Ti", 0.6743, 0.1993, 0.6789], ["Ti", 0.1841, 0.4895, 0.7929], ["O", 0.1524, 0.0551, 0.7085], ["O", 0.5637, 0.0826, 0.8696], ["O", 0.9101, 0.7354, 0.8162], ["O", 0.6621, 0.0158, 0.7004], ["Ti", 0.7496, 0.9335, 0.8298], ["O", 0.6428, 0.8293, 0.9592], ["Ti", 0.1326, 0.6105, 0.8603], ["O", 0.2537, 0.0573, 0.9075], ["O", 0.9463, 0.9482, 0.9599], ["O", 0.8, 0.1456, 0.6529], ["O", 0.9662, 0.332, 0.9122], ["Ti", 0.5173, 0.9055, 0.7262], ["O", 0.7159, 0.3552, 0.6541], ["Ti", 0.1084, 0.0397, 0.888], ["O", 0.0484, 0.6513, 0.7059], ["Ti", 0.4838, 0.8228, 0.9413], ["O", 0.5377, 0.025, 0.7563], ["O", 0.3496, 0.6878, 0.9607], ["O", 0.6854, 0.6536, 0.9106], ["O", 0.9795, 0.8695, 0.7603], ["O", 0.9542, 0.1089, 0.7005], ["Ti", 0.5555, 0.1912, 0.8401], ["O", 0.5267, 0.7624, 0.7428], ["Ca", 0.0131, 0.3282, 0.7201], ["O", 0.5434, 0.2139, 0.704], ["Ti", 0.8676, 0.5153, 0.6778], ["O", 0.3517, 0.1682, 0.9601], ["O", 0.8408, 0.633, 0.6559], ["Ti", 0.261, 0.2172, 0.7352], ["O", 0.3309, 0.1046, 0.7497], ["Ti", 0.623, 0.7292, 0.8838], ["O", 0.94, 0.0095, 0.8089], ["O", 0.2751, 0.3526, 0.9098], ["Ti", 0.3671, 0.3331, 0.9408], ["Ti", 0.0675, 0.2583, 0.8464], ["O", 0.0783, 0.3004, 0.8055], ["O", 0.8303, 0.3346, 0.6989], ["Ti", 0.0435, 0.2488, 0.9353], ["Ti", 0.915, 0.1355, 0.7817], ["O", 0.0169, 0.1141, 0.9095], ["O", 0.9447, 0.6194, 0.7606], ["O", 0.7509, 0.5256, 0.7142], ["O", 0.6803, 0.6257, 0.7624], ["O", 0.4966, 0.4846, 0.9604], ["O", 0.8361, 0.0092, 0.7527], ["O", 0.9703, 0.6197, 0.8568], ["O", 0.2032, 0.822, 0.655], ["O", 0.9729, 0.0216, 0.6526], ["O", 0.8218, 0.497, 0.912], ["Ti", 0.2945, 0.4677, 0.6738], ["Ti", 0.5488, 0.6766, 0.7747], ["O", 0.306, 0.6316, 0.6522], ["O", 0.8916, 0.121, 0.8542], ["O", 0.0192, 0.5304, 0.6557], ["O", 0.1979, 0.2168, 0.8615], ["Ti", 0.6856, 0.4957, 0.9348], ["Ti", 0.2071, 0.6846, 0.6788], ["O", 0.6444, 0.7978, 0.8026], ["O", 0.5069, 0.3661, 0.9117], ["O", 0.3568, 0.8329, 0.7029]]}, "structure_after_r2scan": {"lattice_angstrom": [[9.567, 5.524, 0.0], [-9.567, 5.524, 0.0], [0.0, 0.0, 45.66]], "sites_fractional": [["Ga", 0.0034, 0.5049, 0.6149], ["Ga", 0.1709, 0.8331, 0.6156], ["Ga", 0.9972, 0.0005, 0.6127], ["Ga", 0.165, 0.3329, 0.6117], ["Ga", 0.3332, 0.6662, 0.6125], ["Ga", 0.3281, 0.1652, 0.6147], ["Ga", 0.497, 0.5003, 0.617], ["Ga", 0.6673, 0.8334, 0.6146], ["Ga", 0.5033, 0.009, 0.6159], ["Ga", 0.6717, 0.3367, 0.6144], ["Ga", 0.8342, 0.6647, 0.6165], ["Ga", 0.8312, 0.1664, 0.6122], ["N", 0.1678, 0.668, 0.5995], ["N", 0.3337, 0.0019, 0.6008], ["N", 0.1647, 0.1666, 0.599], ["N", 0.3339, 0.4993, 0.5994], ["N", 0.501, 0.8378, 0.6018], ["N", 0.4999, 0.3337, 0.6028], ["N", 0.6663, 0.6645, 0.6021], ["N", 0.831, 0.9997, 0.599], ["N", 0.6679, 0.1705, 0.5993], ["N", 0.8366, 0.5025, 0.6], ["N", 0.0015, 0.8331, 0.6022], ["N", 0.9986, 0.3356, 0.6006], ["Ga", 0.1664, 0.6669, 0.5574], ["Ga", 0.3334, 0.0, 0.5581], ["Ga", 0.1667, 0.1665, 0.5569], ["Ga", 0.3342, 0.5001, 0.5572], ["Ga", 0.5006, 0.8349, 0.5583], ["Ga", 0.5, 0.3337, 0.5587], ["Ga", 0.6667, 0.6659, 0.5586], ["Ga", 0.8328, 0.9998, 0.557], ["Ga", 0.6663, 0.1671, 0.5573], ["Ga", 0.834, 0.5005, 0.5578], ["Ga", 0.0002, 0.8325, 0.5585], ["Ga", 0.9996, 0.3342, 0.5575], ["N", 0.0, 0.5, 0.5436], ["N", 0.1667, 0.8333, 0.5436], ["N", 0.0, 0.0, 0.5436], ["N", 0.1667, 0.3333, 0.5436], ["N", 0.3333, 0.6667, 0.5436], ["N", 0.3333, 0.1667, 0.5436], ["N", 0.5, 0.5, 0.5436], ["N", 0.6667, 0.8333, 0.5436], ["N", 0.5, 0.0, 0.5436], ["N", 0.6667, 0.3333, 0.5436], ["N", 0.8333, 0.6667, 0.5436], ["N", 0.8333, 0.1667, 0.5436], ["Ga", 0.0, 0.5, 0.5007], ["Ga", 0.1667, 0.8333, 0.5007], ["Ga", 0.0, 0.0, 0.5007], ["Ga", 0.1667, 0.3333, 0.5007], ["Ga", 0.3333, 0.6667, 0.5007], ["Ga", 0.3333, 0.1667, 0.5007], ["Ga", 0.5, 0.5, 0.5007], ["Ga", 0.6667, 0.8333, 0.5007], ["Ga", 0.5, 0.0, 0.5007], ["Ga", 0.6667, 0.3333, 0.5007], ["Ga", 0.8333, 0.6667, 0.5007], ["Ga", 0.8333, 0.1667, 0.5007], ["N", 0.1667, 0.6667, 0.4867], ["N", 0.3333, 1.0, 0.4867], ["N", 0.1667, 0.1667, 0.4867], ["N", 0.3333, 0.5, 0.4867], ["N", 0.5, 0.8333, 0.4867], ["N", 0.5, 0.3333, 0.4867], ["N", 0.6667, 0.6667, 0.4867], ["N", 0.8333, 1.0, 0.4867], ["N", 0.6667, 0.1667, 0.4867], ["N", 0.8333, 0.5, 0.4867], ["N", 0.0, 0.8333, 0.4867], ["N", 1.0, 0.3333, 0.4867], ["Ga", 0.1667, 0.6667, 0.4438], ["Ga", 0.3333, 1.0, 0.4438], ["Ga", 0.1667, 0.1667, 0.4438], ["Ga", 0.3333, 0.5, 0.4438], ["Ga", 0.5, 0.8333, 0.4438], ["Ga", 0.5, 0.3333, 0.4438], ["Ga", 0.6667, 0.6667, 0.4438], ["Ga", 0.8333, 1.0, 0.4438], ["Ga", 0.6667, 0.1667, 0.4438], ["Ga", 0.8333, 0.5, 0.4438], ["Ga", 0.0, 0.8333, 0.4438], ["Ga", 1.0, 0.3333, 0.4438], ["N", 0.0, 0.5, 0.4298], ["N", 0.1667, 0.8333, 0.4298], ["N", 0.0, 0.0, 0.4298], ["N", 0.1667, 0.3333, 0.4298], ["N", 0.3333, 0.6667, 0.4298], ["N", 0.3333, 0.1667, 0.4298], ["N", 0.5, 0.5, 0.4298], ["N", 0.6667, 0.8333, 0.4298], ["N", 0.5, 0.0, 0.4298], ["N", 0.6667, 0.3333, 0.4298], ["N", 0.8333, 0.6667, 0.4298], ["N", 0.8333, 0.1667, 0.4298], ["Ga", 0.0, 0.5, 0.387], ["Ga", 0.1667, 0.8333, 0.387], ["Ga", 0.0, 0.0, 0.387], ["Ga", 0.1667, 0.3333, 0.387], ["Ga", 0.3333, 0.6667, 0.387], ["Ga", 0.3333, 0.1667, 0.387], ["Ga", 0.5, 0.5, 0.387], ["Ga", 0.6667, 0.8333, 0.387], ["Ga", 0.5, 0.0, 0.387], ["Ga", 0.6667, 0.3333, 0.387], ["Ga", 0.8333, 0.6667, 0.387], ["Ga", 0.8333, 0.1667, 0.387], ["N", 0.1667, 0.6667, 0.3729], ["N", 0.3333, 1.0, 0.3729], ["N", 0.1667, 0.1667, 0.3729], ["N", 0.3333, 0.5, 0.3729], ["N", 0.5, 0.8333, 0.3729], ["N", 0.5, 0.3333, 0.3729], ["N", 0.6667, 0.6667, 0.3729], ["N", 0.8333, 1.0, 0.3729], ["N", 0.6667, 0.1667, 0.3729], ["N", 0.8333, 0.5, 0.3729], ["N", 0.0, 0.8333, 0.3729], ["N", 1.0, 0.3333, 0.3729], ["H", 0.3333, 1.0, 0.3506], ["H", 0.1667, 0.1667, 0.3506], ["H", 0.3333, 0.5, 0.3506], ["H", 0.5, 0.8333, 0.3506], ["H", 0.6667, 0.6667, 0.3506], ["H", 0.6667, 0.1667, 0.3506], ["H", 0.8333, 0.5, 0.3506], ["H", 0.0, 0.8333, 0.3506], ["H", 1.0, 0.3333, 0.3506], ["Ga", 0.0008, 0.5003, 0.0001], ["Ga", 0.1673, 0.834, 0.9999], ["Ga", 0.9927, 0.9913, 0.9986], ["Ga", 0.1687, 0.331, 0.0013], ["Ga", 0.3319, 0.6661, 0.0009], ["Ga", 0.3336, 0.1648, 0.0014], ["Ga", 0.5012, 0.5006, 0.0007], ["Ga", 0.6622, 0.8332, 0.9997], ["Ga", 0.5, 0.9995, 0.0013], ["Ga", 0.6671, 0.3349, 0.0], ["Ga", 0.8315, 0.6655, 0.9985], ["Ga", 0.8398, 0.1658, 0.9991], ["N", 0.1662, 0.6678, 0.014], ["N", 0.3336, 0.9998, 0.0149], ["N", 0.1622, 0.159, 0.0136], ["N", 0.3338, 0.4999, 0.0142], ["N", 0.4977, 0.8329, 0.0153], ["N", 0.4994, 0.3326, 0.0147], ["N", 0.6666, 0.668, 0.0136], ["N", 0.8309, 0.9971, 0.014], ["N", 0.6714, 0.1679, 0.0125], ["N", 0.8344, 0.5014, 0.0138], ["N", 0.9988, 0.8292, 0.0135], ["N", 0.003, 0.3342, 0.014], ["Ga", 0.1666, 0.6671, 0.0567], ["Ga", 0.3332, 0.9997, 0.0572], ["Ga", 0.1655, 0.1648, 0.0566], ["Ga", 0.3337, 0.5003, 0.057], ["Ga", 0.5, 0.8333, 0.0572], ["Ga", 0.5001, 0.3334, 0.0571], ["Ga", 0.6671, 0.6673, 0.0565], ["Ga", 0.833, 0.9995, 0.0565], ["Ga", 0.6679, 0.1671, 0.0562], ["Ga", 0.8337, 0.5009, 0.0565], ["Ga", 0.9996, 0.8326, 0.0563], ["Ga", 0.0002, 0.3335, 0.0567], ["N", 0.0, 0.5, 0.0709], ["N", 0.1667, 0.8333, 0.0709], ["N", 0.0, 0.0, 0.0709], ["N", 0.1667, 0.3333, 0.0709], ["N", 0.3333, 0.6667, 0.0709], ["N", 0.3333, 0.1667, 0.0709], ["N", 0.5, 0.5, 0.0709], ["N", 0.6667, 0.8333, 0.0709], ["N", 0.5, 0.0, 0.0709], ["N", 0.6667, 0.3333, 0.0709], ["N", 0.8333, 0.6667, 0.0709], ["N", 0.8333, 0.1667, 0.0709], ["Ga", 0.0, 0.5, 0.1138], ["Ga", 0.1667, 0.8333, 0.1138], ["Ga", 0.0, 0.0, 0.1138], ["Ga", 0.1667, 0.3333, 0.1138], ["Ga", 0.3333, 0.6667, 0.1138], ["Ga", 0.3333, 0.1667, 0.1138], ["Ga", 0.5, 0.5, 0.1138], ["Ga", 0.6667, 0.8333, 0.1138], ["Ga", 0.5, 0.0, 0.1138], ["Ga", 0.6667, 0.3333, 0.1138], ["Ga", 0.8333, 0.6667, 0.1138], ["Ga", 0.8333, 0.1667, 0.1138], ["N", 0.1667, 0.6667, 0.1278], ["N", 0.3333, 1.0, 0.1278], ["N", 0.1667, 0.1667, 0.1278], ["N", 0.3333, 0.5, 0.1278], ["N", 0.5, 0.8333, 0.1278], ["N", 0.5, 0.3333, 0.1278], ["N", 0.6667, 0.6667, 0.1278], ["N", 0.8333, 1.0, 0.1278], ["N", 0.6667, 0.1667, 0.1278], ["N", 0.8333, 0.5, 0.1278], ["N", 0.0, 0.8333, 0.1278], ["N", 1.0, 0.3333, 0.1278], ["Ga", 0.1667, 0.6667, 0.1706], ["Ga", 0.3333, 1.0, 0.1706], ["Ga", 0.1667, 0.1667, 0.1706], ["Ga", 0.3333, 0.5, 0.1706], ["Ga", 0.5, 0.8333, 0.1706], ["Ga", 0.5, 0.3333, 0.1706], ["Ga", 0.6667, 0.6667, 0.1706], ["Ga", 0.8333, 1.0, 0.1706], ["Ga", 0.6667, 0.1667, 0.1706], ["Ga", 0.8333, 0.5, 0.1706], ["Ga", 0.0, 0.8333, 0.1706], ["Ga", 1.0, 0.3333, 0.1706], ["N", 0.0, 0.5, 0.1847], ["N", 0.1667, 0.8333, 0.1847], ["N", 0.0, 0.0, 0.1847], ["N", 0.1667, 0.3333, 0.1847], ["N", 0.3333, 0.6667, 0.1847], ["N", 0.3333, 0.1667, 0.1847], ["N", 0.5, 0.5, 0.1847], ["N", 0.6667, 0.8333, 0.1847], ["N", 0.5, 0.0, 0.1847], ["N", 0.6667, 0.3333, 0.1847], ["N", 0.8333, 0.6667, 0.1847], ["N", 0.8333, 0.1667, 0.1847], ["Ga", 0.0, 0.5, 0.2275], ["Ga", 0.1667, 0.8333, 0.2275], ["Ga", 0.0, 0.0, 0.2275], ["Ga", 0.1667, 0.3333, 0.2275], ["Ga", 0.3333, 0.6667, 0.2275], ["Ga", 0.3333, 0.1667, 0.2275], ["Ga", 0.5, 0.5, 0.2275], ["Ga", 0.6667, 0.8333, 0.2275], ["Ga", 0.5, 0.0, 0.2275], ["Ga", 0.6667, 0.3333, 0.2275], ["Ga", 0.8333, 0.6667, 0.2275], ["Ga", 0.8333, 0.1667, 0.2275], ["N", 0.1667, 0.6667, 0.2415], ["N", 0.3333, 1.0, 0.2415], ["N", 0.1667, 0.1667, 0.2415], ["N", 0.3333, 0.5, 0.2415], ["N", 0.5, 0.8333, 0.2415], ["N", 0.5, 0.3333, 0.2415], ["N", 0.6667, 0.6667, 0.2415], ["N", 0.8333, 1.0, 0.2415], ["N", 0.6667, 0.1667, 0.2415], ["N", 0.8333, 0.5, 0.2415], ["N", 0.0, 0.8333, 0.2415], ["N", 1.0, 0.3333, 0.2415], ["H", 0.3333, 1.0, 0.2639], ["H", 0.1667, 0.1667, 0.2639], ["H", 0.3333, 0.5, 0.2639], ["H", 0.5, 0.8333, 0.2639], ["H", 0.6667, 0.6667, 0.2639], ["H", 0.6667, 0.1667, 0.2639], ["H", 0.8333, 0.5, 0.2639], ["H", 0.0, 0.8333, 0.2639], ["H", 1.0, 0.3333, 0.2639], ["O", 0.1101, 0.1808, 0.7548], ["O", 0.779, 0.7846, 0.855], ["O", 0.8051, 0.6607, 0.958], ["O", 0.4923, 0.5456, 0.8691], ["O", 0.132, 0.5748, 0.8137], ["O", 0.9754, 0.8426, 0.8999], ["O", 0.6626, 0.3153, 0.7636], ["O", 0.1868, 0.8674, 0.9595], ["O", 0.485, 0.2875, 0.852], ["Ti", 0.4086, 0.3666, 0.8783], ["Ti", 0.8469, 0.8267, 0.931], ["O", 0.4525, 0.3685, 0.7375], ["O", 0.1345, 0.6106, 0.9002], ["O", 0.1939, 0.3161, 0.9613], ["O", 0.7289, 0.2918, 0.8196], ["Ca", 0.7818, 0.1007, 0.8936], ["O", 0.214, 0.9495, 0.8012], ["Ti", 0.4551, 0.879, 0.877], ["Ti", 0.8046, 0.0046, 0.6736], ["O", 0.1589, 0.322, 0.6528], ["O", 0.8644, 0.2483, 0.7661], ["O", 0.39, 0.9086, 0.9123], ["Ca", 0.3403, 0.0188, 0.6844], ["Ti", 0.6842, 0.1785, 0.783], ["Ti", 0.8425, 0.681, 0.7403], ["O", 0.6716, 0.3642, 0.9607], ["O", 0.7518, 0.0634, 0.8037], ["O", 0.2164, 0.5386, 0.7008], ["O", 0.4865, 0.7569, 0.9025], ["Ti", 0.9843, 0.491, 0.9222], ["O", 0.3076, 0.7721, 0.855], ["Ti", 0.9362, 0.762, 0.8603], ["O", 0.5265, 0.0707, 0.654], ["O", 0.8615, 0.815, 0.7129], ["Ti", 0.0294, 0.8952, 0.8015], ["O", 0.2417, 0.3123, 0.7022], ["O", 0.2729, 0.1409, 0.654], ["O", 0.1176, 0.4227, 0.859], ["Ti", 0.3512, 0.9846, 0.7758], ["O", 0.8943, 0.1685, 0.9603], ["O", 0.0762, 0.9307, 0.8504], ["O", 0.1265, 0.4949, 0.7565], ["Ti", 0.973, 0.981, 0.7305], ["O", 0.6932, 0.8495, 0.6545], ["O", 0.6207, 0.886, 0.8578], ["Ti", 0.6071, 0.3565, 0.73], ["O", 0.4781, 0.986, 0.9609], ["O", 0.0131, 0.5033, 0.9603], ["O", 0.3814, 0.552, 0.7881], ["Ti", 0.3258, 0.9959, 0.9396], ["O", 0.4569, 0.4936, 0.6566], ["Ca", 0.8982, 0.5192, 0.8075], ["O", 0.2643, 0.8062, 0.7583], ["O", 0.4938, 0.0836, 0.8058], ["Ti", 0.1173, 0.6503, 0.7436], ["O", 0.7584, 0.8956, 0.9083], ["Ti", 0.1367, 0.1526, 0.6748], ["Ti", 0.6819, 0.1991, 0.6787], ["Ti", 0.1924, 0.4832, 0.7924], ["O", 0.1648, 0.0577, 0.7084], ["O", 0.5669, 0.0797, 0.8695], ["O", 0.9143, 0.7279, 0.8157], ["O", 0.6721, 0.0176, 0.7004], ["Ti", 0.7557, 0.9286, 0.8295], ["O", 0.6284, 0.837, 0.9602], ["Ti", 0.14, 0.6042, 0.8605], ["O", 0.2612, 0.0614, 0.9065], ["O", 0.9509, 0.9455, 0.9596], ["O", 0.8092, 0.1478, 0.653], ["O", 0.9627, 0.3194, 0.9119], ["Ti", 0.5252, 0.905, 0.7256], ["O", 0.721, 0.3552, 0.6541], ["Ti", 0.1165, 0.0408, 0.8868], ["O", 0.0551, 0.6523, 0.7056], ["Ti", 0.4735, 0.8185, 0.9418], ["O", 0.5445, 0.0225, 0.7561], ["O", 0.3373, 0.6808, 0.9606], ["O", 0.6945, 0.6484, 0.9101], ["O", 0.9915, 0.8674, 0.7605], ["O", 0.9625, 0.1056, 0.7008], ["Ti", 0.5624, 0.1891, 0.8396], ["O", 0.5355, 0.762, 0.7419], ["Ca", 0.0188, 0.3243, 0.7201], ["O", 0.5507, 0.2084, 0.7045], ["Ti", 0.8725, 0.5158, 0.6775], ["O", 0.3489, 0.1661, 0.96], ["O", 0.8444, 0.6333, 0.6559], ["Ti", 0.2698, 0.2159, 0.7355], ["O", 0.3338, 0.1009, 0.7514], ["Ti", 0.631, 0.7283, 0.8843], ["O", 0.9444, 0.0019, 0.8083], ["O", 0.2813, 0.3501, 0.9088], ["Ti", 0.3695, 0.3324, 0.9405], ["Ti", 0.0739, 0.2532, 0.8462], ["O", 0.0852, 0.295, 0.8055], ["O", 0.8383, 0.3342, 0.6984], ["Ti", 0.0387, 0.2376, 0.9359], ["Ti", 0.9239, 0.1293, 0.781], ["O", 0.0225, 0.1077, 0.9092], ["O", 0.9558, 0.6157, 0.7605], ["O", 0.7602, 0.5226, 0.7142], ["O", 0.69, 0.625, 0.762], ["O", 0.4967, 0.4852, 0.9601], ["O", 0.8453, 0.001, 0.7525], ["O", 0.9791, 0.6157, 0.8563], ["O", 0.2088, 0.8235, 0.6548], ["O", 0.9811, 0.0245, 0.6524], ["O", 0.8256, 0.4914, 0.9117], ["Ti", 0.3009, 0.469, 0.6744], ["Ti", 0.5566, 0.6741, 0.7738], ["O", 0.3106, 0.6306, 0.6522], ["O", 0.8996, 0.1131, 0.854], ["O", 0.0246, 0.5314, 0.6556], ["O", 0.2053, 0.212, 0.8607], ["Ti", 0.69, 0.4917, 0.9345], ["Ti", 0.2127, 0.6856, 0.6784], ["O", 0.6465, 0.7915, 0.8027], ["O", 0.5122, 0.3639, 0.912], ["O", 0.3653, 0.8336, 0.7021]]}, "definitions": "The barrier for holes is the channel's valence edge less the insulator's, and that for electrons is the insulator's conduction edge less the channel's. By our own rule, the glass's valence edge passes over one filled level for every 20 anions, which in oxides usually puts it 0.2 to 0.7 eV under the highest, and with nitrogen can put it further. Its conduction edge passes over up to as many empty levels that are spread over fewer than ten atoms.", "run_times": ["r²SCAN and HSE06 on the channel's crystal (4 atoms): 11 s on 16 vCPUs (Intel Xeon).", "melt, quench and vibrations of the glass with PET-MAD, 6 runs (107 atoms): 1,808 to 2,379 s each on 4 vCPUs (AMD EPYC).", "r²SCAN relaxation of the glass in the DFT code, 6 runs (107 atoms): 238 to 727 s each on 16 vCPUs (Intel Xeon).", "levels of the glass in the DFT code, once with HSE06 and twice with dielectric-dependent PBE0, 6 runs (107 atoms): 481 to 1,075 s each on 16 vCPUs (Intel Xeon).", "melt and quench of the insulator on the channel with PET-MAD, 10 runs (287 atoms): 1,204 to 1,695 s each on 16 vCPUs (AMD EPYC).", "r²SCAN relaxation of the stack in the DFT code, 10 runs (377 atoms): 394 to 1,107 s each on 16 vCPUs (Intel Xeon)."]}